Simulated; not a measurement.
{"formula": "Na2MnGe2Se6", "space_group": "I4/mcm", "property": "electric field gradients and quadrupole couplings", "method": {"name": "r²SCAN+rVV10", "program": "dft", "known_error": "In our tests on 74 crystals, none a known magnet or with a U, 83 quadrupole couplings lay typically 10% from the measured ones, but small ones can be far off, and in four salts with nearly degenerate d orbitals Fe's Mössbauer splittings were mostly 1.6 to 3 times too large."}, "notes": ["The gradients are for atoms at rest. Vzz is the tensor's principal value of largest size. A coupling is the size of eQVzz/h, for the isotope's tabulated quadrupole moment Q (Stone, IAEA, INDC(NDS)-0833, 2021). A site's number counts its element's sites in the structure's order.", "The gradients are those of the magnetic state, whose order, uneven filling of the orbitals or slight distortion can give a site a gradient or an asymmetry that the structure's symmetry forbids. Where it makes a site's atoms differ, the largest is given. An NQR line leaves out the hyperfine field of that order, which would split it.", "The remaining notes are on the crystal's structure and ground state.", "Without a U, the gap in r²SCAN+rVV10 of a compound with moments on an open d shell can be several times too narrow.", "r²SCAN+rVV10 can choose the wrong magnetic order, or give one to a crystal that really has none."], "structure": {"cell": {"a": 7.745, "c": 18.98}, "sites": [["Na", "8f", 0, 0, 0.1116], ["Mn", "4b", 0, 0.5, 0.25], ["Ge", "8g", 0, 0.5, 0.0848], ["Se", "8h", 0.1639, 0.6639, 0], ["Se", "16l", 0.1712, 0.6712, 0.3411]], "relaxed_in": "r²SCAN+rVV10", "starting_structure": "a measured one from the Crystallography Open Database"}, "values": {"sites": {"Na": {"Vzz_1e21_V_per_m2": 0.94, "asymmetry": 0.0, "Vzz_axis": "along c", "isotope": "23Na", "quadrupole_coupling_size_MHz": 2.37, "highest_NQR_line_MHz": 1.18}, "Mn": {"Vzz_1e21_V_per_m2": -2.01, "asymmetry": 0.0, "isotope": "55Mn", "quadrupole_coupling_size_MHz": 16.0, "highest_NQR_line_MHz": 4.81}, "Ge": {"Vzz_1e21_V_per_m2": 4.24, "asymmetry": 0.59, "isotope": "73Ge", "quadrupole_coupling_size_MHz": 20.1, "highest_NQR_line_MHz": 3.25}, "Se1": {"Vzz_1e21_V_per_m2": -35.4, "asymmetry": 0.5}, "Se2": {"Vzz_1e21_V_per_m2": 34.5, "asymmetry": 0.32}}}, "ground_state": {"method": "r²SCAN+rVV10", "program": "dft", "energy_above_hull_meV_per_atom": 6, "magnetic_order": "antiferromagnetic"}, "run_times": {"this_property": ["r²SCAN+rVV10 single point with electric field gradients (44 atoms, 32 k-points, spin-polarised): 62 s on 16 vCPUs (AMD EPYC)."]}}